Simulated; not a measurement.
{"formula": "Rb3TbHo2O6", "space_group": "C2/m", "property": "band gap", "method": {"name": "HSE06, without phonons or spin–orbit coupling", "program": "our DFT code", "known_error": "In our tests on crystals other than halides to which it gave 4 to 6 eV, HSE06 missed 14 measured band gaps by 0.4 eV on average, nearly always too narrow, and 28 edges of absorption by as much, either way."}, "notes": ["HSE06's band edges were sought on its k-mesh, at points where the ground state's bands lie at or near their edges, and where its own levels pointed to a narrower gap. So a place that symmetry doesn't fix is usually taken from those bands, and is only rough.", "Real 4f levels can lie within the gap, and absorb light below it.", "Coordinates of k are in the reciprocal axes of the conventional cell.", "The remaining notes are on the crystal's structure and ground state.", "Tb and Ho are calculated as trivalent, with their 4f electrons held in the core, so those moments and levels are left out. Their PAW files are pslibrary's, regenerated with an added f projector that was set by agreement with VASP."], "values": {"band_gap_eV": 5.08, "gap_type": "indirect", "valence_top_at": "Γ", "conduction_bottom_at": "zone-boundary point k = (0, 1, 0)", "least_direct_gap_eV": 5.18, "least_direct_gap_at": "near k = (0.5, 0.41, −0.5)"}, "structure": {"cell": {"a": 6.012, "b": 10.413, "c": 6.807, "beta": 107.12}, "sites": [["Rb", "2a", 0, 0, 0], ["Rb", "4g", 0, 0.3332, 0], ["Tb", "2d", 0, 0.5, 0.5], ["Ho", "4h", 0, 0.1667, 0.5], ["O", "4i", 0.222, 0, 0.6755], ["O", "8j", 0.2267, 0.3318, 0.6755]], "relaxed_in": "r²SCAN", "starting_structure": "a calculated one from the Alexandria database"}, "ground_state": {"method": "r²SCAN", "program": "our DFT code", "energy_above_hull_meV_per_atom": 2, "band_gap_eV": 4.09, "magnetic_order_without_4f_moments": "none"}, "notes_on_the_results": {"notes": ["The remaining notes are on the crystal's structure and ground state.", "Tb's filled 4f level can really lie above the anions' bands, and narrow the gap greatly. Tb₂O₃'s measured optical gap is 3.8 eV (quoted by Gillen et al., arXiv:1208.0503), while in our test HSE06 gave 5.1 with Tb's 4f shell frozen."]}, "run_times": {"this_property": ["Our DFT code, HSE06 single point with band energies (12 atoms, 3×3×3 k-mesh, bands at 9 k-points): 97 s on 16 vCPUs (Intel Xeon)."]}}